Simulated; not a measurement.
{"formula": "C10H10CuN6O6", "space_group": "P-1", "property": "dielectric response", "method": {"name": "r²SCAN+rVV10 finite displacements for the vibrations and the Born charges, by forces and Berry phases, and HSE06 perturbation theory for the electronic permittivity, at 0 K, in its magnetic order", "program": "dft", "known_error": "In our tests of this method on magnetic insulators in which HSE06 gave a value, most of them with a U, the electronic permittivity was typically 5% from the measured one (12 crystals, whose mean errors reached 10%), and the static one typically 7% (15, many measured at room temperature, whose mean errors reached 21%), but no tested crystal was molecular or hydrogen-bonded or was made of layers or chains."}, "notes": ["Perturbation theory here doesn't take r²SCAN with spin, so the electronic permittivity is HSE06's, on the same structure.", "Harmonic stretches of bonds to H lie several per cent above the real ones.", "Any group that turns in the real crystal, and would add to the static permittivity, is held here in one orientation.", "The indices and the reflectance, at normal incidence, hold well below the gap and above the vibrations, and the polarisability is by Clausius and Mossotti's relation. A single permittivity is a mean over directions, and the single index and the reflectance follow from the mean electronic permittivity. The principal indices are listed lowest first, and the birefringence is their spread.", "Tensors have x along a and y in the plane of a and b, and a Born tensor is that of the atom at its site's listed position, with a row for each direction of the field. An element's sites are numbered in the structure's order.", "The listed frequencies are harmonic, at Γ and transverse, with each degenerate set given once. Stability away from Γ wasn't calculated.", "The remaining notes are on the crystal's structure and ground state.", "Without a U, the gap in r²SCAN+rVV10 of a compound with moments on an open d shell can be several times too narrow.", "r²SCAN+rVV10 can choose the wrong magnetic order, or give one to a crystal that really has none."], "caution": "The crystal's structure or ground state is in some doubt; see the notes after the results.", "values": {"static_permittivity": 3.61, "electronic_permittivity": 2.69, "ionic_permittivity": 0.92, "refractive_index": 1.64, "principal_refractive_indices": [1.515, 1.644, 1.756], "birefringence": 0.24, "reflectance_below_the_gap": 0.059, "electronic_polarisability_Å3_per_formula_unit": 29.8, "static_permittivity_tensor": [[3.3, 0.32, -0.02], [0.32, 3.8, -0.37], [-0.02, -0.37, 3.74]], "electronic_permittivity_tensor": [[2.52, 0.22, 0.04], [0.22, 2.67, -0.27], [0.04, -0.27, 2.88]], "born_charges_e": [{"site": "Cu", "mean": 1.71, "tensor": [[1.12, -0.54, -0.38], [-0.38, 1.96, -0.33], [-0.35, -0.24, 2.04]]}, {"site": "C1", "mean": 0.65, "tensor": [[0.49, 0.28, 0.02], [0.15, 0.48, -0.34], [0.27, -0.31, 0.99]]}, {"site": "C2", "mean": 0.47, "tensor": [[0.3, 0.05, 0.2], [0.34, 0.46, -0.12], [-0.47, -0.58, 0.65]]}, {"site": "C3", "mean": 0.71, "tensor": [[0.9, 0.67, -0.07], [0.46, 0.81, -0.12], [0.23, 0.05, 0.43]]}, {"site": "C4", "mean": -0.49, "tensor": [[-0.15, 0.05, -0.24], [0.02, -0.23, 0.31], [-0.14, 0.5, -1.1]]}, {"site": "C5", "mean": -0.21, "tensor": [[-0.19, -0.33, 0.11], [-0.13, -0.39, 0.02], [0.02, 0.01, -0.06]]}, {"site": "O1", "mean": -1.04, "tensor": [[-1.67, 0.34, -0.05], [0.59, -0.94, -0.23], [0.12, -0.32, -0.52]]}, {"site": "O2", "mean": -1.04, "tensor": [[-1.3, -0.38, -0.32], [-0.18, -1.06, -0.27], [-0.27, -0.39, -0.77]]}, {"site": "O3", "mean": -1.01, "tensor": [[-0.83, 0.35, 0.08], [0.59, -1.54, -0.64], [0.26, -0.71, -0.65]]}, {"site": "N1", "mean": -0.61, "tensor": [[-0.66, -0.23, -0.19], [-0.41, -0.58, 0.06], [0.29, 0.42, -0.58]]}, {"site": "N2", "mean": -0.87, "tensor": [[-0.75, -0.56, 0.32], [-0.25, -0.92, 0.52], [-0.17, 0.24, -0.95]]}, {"site": "N3", "mean": 1.95, "tensor": [[2.73, -0.05, 0.33], [-0.87, 2.27, 0.94], [-0.11, 1.18, 0.84]]}, {"site": "H1", "mean": 0.09, "tensor": [[-0.02, 0.03, 0.02], [-0.03, 0.07, 0], [0.01, -0.01, 0.22]]}, {"site": "H2", "mean": 0.2, "tensor": [[0.28, -0.02, 0.09], [-0.01, 0.15, -0.05], [0.09, 0, 0.17]]}, {"site": "H3", "mean": 0.2, "tensor": [[0.18, -0.02, 0.06], [0, 0.17, 0.08], [0.09, 0.03, 0.24]]}, {"site": "H4", "mean": 0.13, "tensor": [[0.14, 0.04, -0.03], [-0.03, 0.16, -0.08], [0.01, -0.07, 0.09]]}, {"site": "H5", "mean": 0.02, "tensor": [[-0.01, 0.03, -0.15], [-0.05, 0.1, 0.06], [-0.07, 0.08, -0.02]]}], "infrared_active_frequencies_cm-1": [58, 87, 90, 121, 123, 138, 155, 168, 186, 216, 220, 257, 288, 345, 424, 446, 533, 600, 680, 714, 756, 772, 802, 849, 874, 1001, 1021, 1037, 1042, 1048, 1128, 1159, 1273, 1277, 1300, 1382, 1394, 1459, 1462, 1482, 1510, 1560, 1618, 3037, 3108, 3145, 3169, 3245], "permittivity_that_each_adds": [0.27, 0.07, 0.05, 0.03, 0.05, 0.03, 0.05, 0.03, 0.03, 0.01, 0.01, 0.0, 0.03, 0.06, 0.01, 0.0, 0.0, 0.0, 0.01, 0.0, 0.0, 0.0, 0.0, 0.0, 0.0, 0.0, 0.0, 0.0, 0.01, 0.0, 0.0, 0.0, 0.0, 0.03, 0.02, 0.0, 0.0, 0.01, 0.01, 0.0, 0.04, 0.01, 0.01, 0.0, 0.0, 0.0, 0.0, 0.0], "other_optical_frequencies_cm-1": [80, 87, 114, 119, 126, 133, 144, 158, 187, 220, 256, 289, 304, 397, 446, 519, 592, 663, 711, 736, 752, 806, 810, 907, 951, 1023, 1032, 1035, 1043, 1051, 1127, 1255, 1286, 1309, 1337, 1388, 1431, 1456, 1474, 1484, 1511, 1608, 1622, 3037, 3109, 3145, 3168, 3246], "highest_polar_longitudinal_frequency_cm-1": 3246}, "structure": {"cell": {"a": 5.801, "b": 7.088, "c": 9.143, "alpha": 82.81, "beta": 82.81, "gamma": 68.45}, "sites": [["Cu", "1a", 0, 0, 0], ["C", "2i", 0.0056, 0.4301, 0.5678], ["C", "2i", 0.1259, 0.3032, 0.8078], ["C", "2i", 0.1132, 0.824, 0.3067], ["C", "2i", 0.1365, 0.4336, 0.6839], ["C", "2i", 0.2413, 0.9715, 0.304], ["O", "2i", 0.1574, 0.7496, 0.8936], ["O", "2i", 0.4584, 0.8267, 0.9566], ["O", "2i", 0.4597, 0.4386, 0.1657], ["N", "2i", -0.0038, 0.8256, 0.1873], ["N", "2i", 0.1169, 0.6982, 0.4273], ["N", "2i", 0.3942, 0.7094, 0.8944], ["H", "2i", 0.1039, 0.1215, 0.3256], ["H", "2i", 0.2171, 0.2998, 0.9053], ["H", "2i", 0.2391, 0.5341, 0.6796], ["H", "2i", 0.3396, 0.9876, 0.1963], ["H", "2i", 0.37, 0.9222, 0.3901]], "relaxed_in": "r²SCAN+rVV10", "starting_structure": "a measured one from the Crystallography Open Database"}, "ground_state": {"method": "r²SCAN+rVV10", "program": "dft", "energy_above_hull_meV_per_atom": 442, "magnetic_order": "ferromagnetic", "kind_of_order_is_decided_in_this_method": false}, "notes_on_the_results": {"notes": ["Of the 0.92 that the ions add to the mean permittivity, 0.27 comes from the vibration at 58 cm⁻¹ (kinetic energy 63% O, 16% N and 13% C). The polar vibrations' mean frequency, weighted by what each adds and taken over inverse squares, is 92 cm⁻¹.", "The lowest optical vibration's kinetic energy is 63% O, 16% N and 13% C, and the highest one's 92% H.", "The structure's symmetry forbids piezoelectricity.", "For comparison, the crystal was relaxed again and calculated wholly in PBEsol, with a U of 7 eV on Cu, without dispersion forces. Its volume there is 9.3% larger. Its gap on the k-mesh is then 1.61 eV. That gives a mean electronic permittivity of 2.79 and a static one of 3.92, with the lowest vibration at 47 cm⁻¹. That relaxation, and any run in PBEsol with phonons or Berry phases, count in this record's times, but not in its values.", "The remaining notes are on the crystal's structure and ground state.", "Its volume ends 11% smaller than in the measured structure from which it began. The calculation leaves out thermal and zero-point expansion.", "The magnetic order is undecided, since the lowest states are too close to rank with confidence."]}, "run_times": {"this_property": ["r²SCAN+rVV10 finite-difference Γ-point phonons with their ground state (33 atoms, 48 k-points, spin-polarised): 16 min on 16 vCPUs (AMD EPYC).", "r²SCAN+rVV10 single point with Berry-phase polarisation, 100 runs (33 atoms, 80 k-points, spin-polarised): 17 to 68 s each on 16 vCPUs, summing to 65 min.", "HSE06 single point (33 atoms, 12 k-points, spin-polarised): 49 s on 16 vCPUs (Intel Xeon).", "HSE06 DFPT permittivity and Born charges with their ground state (33 atoms, 12 k-points, further k-points of its own for the field's response, spin-polarised): 6.8 min on 32 vCPUs (Intel Xeon).", "PBEsol+U single point, 2 runs (33 atoms, 32 k-points, spin-polarised): 10 to 16 s each on 16 vCPUs (AMD EPYC).", "PBEsol+U search for the lowest filling of the orbitals (33 atoms, 8 k-points, spin-polarised, light settings): 13 s on 4 vCPUs (AMD EPYC).", "PBEsol+U relaxation, 3 runs (33 atoms, spin-polarised): from 14 s (24 k-points, 2 steps) to 51 s (32 k-points, 17 steps) on 16 vCPUs (AMD EPYC), summing to 91 s.", "PBEsol+U single point with band energies, 3 runs (33 atoms, 120 k-points, spin-polarised): from 21 s (bands at 15 k-points) to 53 s (bands at 53 k-points) on 16 vCPUs, summing to 1.9 min.", "PBEsol+U DFPT Γ-point phonons, permittivity and Born charges with their ground state (33 atoms, 48 k-points, further k-points of its own for the field's response, spin-polarised): 4.9 min on 16 vCPUs (Intel Xeon).", "Together these used 28 vCPU-hours."]}}